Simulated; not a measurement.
{"formula": "EuS", "space_group": "Fm-3m", "property": "magnetic moments under pressure", "method": {"name": "r²SCAN+rVV10, from cells of slightly less and more volume with the shape and atoms relaxed, at 0 K", "program": "dft", "known_error": "In our tests of r²SCAN on three strongly magnetic metals, the net moment's fall with pressure was within 12% of the measured one in two of them, but three times too small in YFe₂, and in 29 crystals whose d ln m/d ln V was 1 or more, another meta-GGA found no magnetic order in half, and typically differed by a factor of two in the rest."}, "notes": ["The remaining notes are on the crystal's structure and ground state.", "r²SCAN can make the volume of a compound of divalent Eu 5% too small."], "caution": "The crystal's structure or ground state is in some doubt; see the notes after the results.", "structure": {"cell": {"a": 5.835}, "sites": [["Eu", "4a", 0, 0, 0], ["S", "4b", 0.5, 0.5, 0.5]], "relaxed_in": "r²SCAN+rVV10", "starting_structure": "a measured one from the Crystallography Open Database"}, "values": {"log_moment_slope_with_log_volume": 0.05, "hydrostatic_bulk_modulus_GPa": 56.9}, "measured": ["The measured slope of the gap with pressure is −89 meV/GPa, as a mean from 0 to 13.5 GPa, at room temperature, by optical absorption, on a pressed powder (Monteseguro et al., Scientific Reports, 2022).", "The measured bulk modulus is 61.5 GPa, by x-ray diffraction (quoted by Monteseguro et al., Scientific Reports, 2022).", "A bulk modulus that is fitted to volumes under pressure depends on how fast the fit lets it rise with pressure, and can be off by several per cent. At room temperature it also tends to lie below its value at 0 K.", "Measured: bulk modulus 60 GPa.", "Measured: bulk modulus 61 GPa (298 K)."], "ground_state": {"method": "r²SCAN+rVV10", "program": "dft", "energy_above_hull_meV_per_atom": 0, "magnetic_order": "ferromagnetic"}, "notes_on_the_results": {"notes": ["With 2% less and more volume (steps of 0.02 in ln V), and the shape and atoms relaxed, in the same magnetic order, the pressure changes by +1.19 and −1.09 GPa, which is a bulk modulus of 56.9 GPa.", "The integral of the spin density's size, which is 3.57 μB per atom, changes by −0.09% when squeezed and by +0.09% when stretched, so d ln m/d ln V is 0.05. The net moment changes by −0.006 and +0.006 μB per formula unit.", "The remaining notes are on the crystal's structure and ground state.", "Its volume ends 7% smaller than in the measured structure from which it began, which is beyond the usual error.", "r²SCAN puts europium's filled 4f states too high, which often closes a gap, and then makes its magnetic order unreliable. In that functional the crystal's electrons nearly fill whole bands, so the real one may well be a semiconductor.", "r²SCAN+rVV10 can choose the wrong magnetic order in a metal."]}, "run_times": {"this_property": ["r²SCAN+rVV10 relaxation in a fixed cell, 3 runs (2 atoms, 16×16×16 k-mesh, spin-polarised, 1 step): 6 to 8 s each on 16 vCPUs (AMD EPYC), summing to 21 s."]}}